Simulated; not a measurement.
{"material": "amorphous Zr₀.₉Mg₀.₁O₁.₉ on GaN", "family": "amorphous insulators on GaN and silicon carbide", "design": {"channel": "GaN", "host": "Zr", "guest": "Mg", "share": 0.1, "nitrogen": 0}, "what": "one cell of amorphous Zr₀.₉Mg₀.₁O₁.₉", "formula": "Mg4Zr32O68", "method": "Quenched from the melt with the learned potential PET-MAD, which also gave the vibrations, and relaxed with its cell in r²SCAN (our DFT code). The gap with vibrations is from one snapshot, so its difference from the gap at rest is noisy. A gap is at Γ. It passes over one filled level for every 20 anions, and up to as many empty ones that are spread over fewer than ten atoms. The optical permittivity is from r²SCAN in VASP.", "check_against_measurements": {"summary": "Barriers for holes were compared with 18 photoemission values from three groups, mostly of simple oxides on GaN. A change of insulator within one group's values was 0.63 eV off, against 1.03 eV for predicting no change, but among the metal oxides alone it was hardly better than predicting no change. Barriers for electrons failed the same check (1.6 eV off, no better than no change), and oxynitrides, the interface's own dipole and the other properties are unchecked.", "properties": {"barrier for holes": {"bar": "missed, with an error in a change of 0.63 eV, where 0.5 was allowed and predicting no change gives 1.03", "least_change_taken_as_resolved": "0.65 eV"}}, "failed": {"barrier for electrons": "an error in a change of 1.63 eV, against a bar of 0.50 and 1.60 for predicting no change"}}, "known_limit": "Against 12 measured cases on GaN and SiC, ten of this method's conduction edges were within about 0.8 eV, as often high as low. MgO's was about 3 eV too low, and that of an oxide of Al and Ti 1.5 eV too high. So a change in the barrier for electrons between insulators was no better than predicting none.", "caveats": ["By our own rule, a cell is partly crystallised if its cations' strongest Bragg peak is over half a perfect crystal's. Glassy ones have 0.15 to 0.4 of it, and some lie between.", "The hybrid's gaps of these glasses can miss those of real films by about 2 eV either way. Silica's is 9.9 eV against a measured 8.9 (Afanas'ev and Stesmans, 2000), and MgO's barriers on GaN are 2.3 eV for holes and 0.1 for electrons, against a measured 1.2 and 2.8 (Supardan and colleagues, 2019)."], "quench_ps": 14.1, "partly_crystallised": true, "density_g_cm3": 5.262, "optical_permittivity_zz": 4.583, "gap_ev": {"r2scan": 4.166, "hse06": 5.24, "dielectric_dependent_pbe0": 5.708, "dielectric_dependent_pbe0_with_vibrations": 5.567}, "cations": {"Mg": {"anions_around": 5.5, "median_bond_angstrom": 2.058}, "Zr": {"anions_around": 6.656, "median_bond_angstrom": 2.15}}, "largest_force_left_ev_angstrom": 0.028, "structure_from_learned_potential": {"lattice_angstrom": [[10.905, 0.0, 0.0], [0.0, 10.905, 0.0], [0.0, 0.0, 10.905]], "sites_fractional": [["Zr", 0.3683, 0.4007, 0.3497], ["O", 0.653, 0.8558, 0.4814], ["O", 0.0881, 0.9017, 0.3191], ["Zr", 0.7786, 0.236, 0.7867], ["O", 0.4966, 0.5134, 0.9987], ["O", 0.8888, 0.0891, 0.7309], ["O", 0.7203, 0.3486, 0.6315], ["Zr", 0.9626, 0.9869, 0.222], ["O", 0.5094, 0.4944, 0.2555], ["O", 0.2962, 0.9824, 0.1163], ["O", 0.1324, 0.6913, 0.4223], ["O", 0.8752, 0.7873, 0.5376], ["O", 0.959, 0.6109, 0.0882], ["O", 0.3628, 0.9868, 0.8685], ["Zr", 0.3641, 0.0809, 0.498], ["Mg", 0.1955, 0.0205, 0.9705], ["Zr", 0.2344, 0.6224, 0.5749], ["O", 0.3597, 0.7411, 0.4752], ["Zr", 0.8055, 0.9634, 0.5992], ["Zr", 0.9623, 0.2969, 0.2993], ["O", 0.3216, 0.3053, 0.1866], ["Zr", 0.0705, 0.5765, 0.2722], ["Zr", 0.2382, 0.9007, 0.7327], ["O", 0.549, 0.3183, 0.3872], ["O", 0.0503, 0.5321, 0.6192], ["O", 0.051, 0.3739, 0.9398], ["O", 0.7828, 0.0787, 0.2013], ["Zr", 0.7512, 0.6917, 0.4353], ["O", 0.2073, 0.032, 0.5967], ["O", 0.8439, 0.835, 0.9973], ["O", 0.7704, 0.0734, 0.4403], ["O", 0.6003, 0.1942, 0.872], ["Zr", 0.2491, 0.1332, 0.2261], ["Zr", 0.6633, 0.9662, 0.3216], ["O", 0.9453, 0.3169, 0.7161], ["Zr", 0.9442, 0.6759, 0.6948], ["O", 0.8239, 0.1157, 0.9454], ["O", 0.2577, 0.5159, 0.7448], ["Zr", 0.0525, 0.1432, 0.6408], ["Mg", 0.0891, 0.4333, 0.7737], ["O", 0.8197, 0.565, 0.5765], ["Mg", 0.0424, 0.8438, 0.484], ["Zr", 0.5264, 0.0464, 0.769], ["Zr", 0.7999, 0.7114, 0.1504], ["Zr", 0.2624, 0.8029, 0.3115], ["O", 0.4142, 0.7784, 0.2034], ["Zr", 0.9004, 0.4359, 0.0255], ["O", 0.6757, 0.1126, 0.6587], ["O", 0.8678, 0.8544, 0.7664], ["Zr", 0.9398, 0.9776, 0.8927], ["Zr", 0.441, 0.9004, 0.0445], ["Zr", 0.5033, 0.7756, 0.6086], ["Zr", 0.2188, 0.3545, 0.0301], ["O", 0.9811, 0.2354, 0.4907], ["O", 0.7858, 0.3356, 0.388], ["O", 0.3112, 0.9838, 0.3499], ["O", 0.295, 0.2238, 0.4013], ["O", 0.633, 0.8897, 0.7167], ["O", 0.5619, 0.9938, 0.1653], ["O", 0.0307, 0.9793, 0.0573], ["O", 0.1856, 0.1784, 0.0513], ["O", 0.781, 0.6335, 0.7985], ["O", 0.0634, 0.145, 0.2649], ["O", 0.1801, 0.2795, 0.6879], ["O", 0.9764, 0.9954, 0.5467], ["O", 0.1619, 0.833, 0.8988], ["O", 0.8396, 0.3195, 0.1553], ["Zr", 0.6708, 0.1094, 0.054], ["O", 0.0615, 0.4071, 0.1731], ["O", 0.5969, 0.9649, 0.9346], ["O", 0.6, 0.6228, 0.5441], ["O", 0.6489, 0.7144, 0.2748], ["O", 0.5936, 0.2698, 0.1069], ["O", 0.445, 0.1923, 0.6425], ["O", 0.3399, 0.7289, 0.7087], ["O", 0.3379, 0.4587, 0.5327], ["O", 0.5086, 0.4447, 0.7618], ["O", 0.5398, 0.0763, 0.4226], ["O", 0.3454, 0.3315, 0.8935], ["O", 0.7251, 0.5298, 0.1325], ["O", 0.1546, 0.721, 0.1726], ["O", 0.1121, 0.7767, 0.6477], ["Zr", 0.6641, 0.3814, 0.2357], ["Zr", 0.3943, 0.5879, 0.8612], ["O", 0.8824, 0.6319, 0.3146], ["O", 0.1028, 0.035, 0.8098], ["O", 0.6394, 0.7408, 0.0381], ["O", 0.7718, 0.3867, 0.8965], ["Zr", 0.5185, 0.6355, 0.1371], ["O", 0.406, 0.7363, 0.974], ["Zr", 0.9162, 0.4022, 0.5527], ["Zr", 0.6567, 0.216, 0.4942], ["Zr", 0.3465, 0.3462, 0.6954], ["Mg", 0.5302, 0.3481, 0.9408], ["O", 0.2537, 0.5297, 0.2981], ["O", 0.0196, 0.6084, 0.8483], ["O", 0.0163, 0.4436, 0.3978], ["O", 0.5557, 0.6783, 0.775], ["Zr", 0.6618, 0.53, 0.696], ["O", 0.827, 0.8615, 0.2738], ["O", 0.4192, 0.9464, 0.6347], ["Zr", 0.7022, 0.7912, 0.867], ["Zr", 0.1184, 0.6836, 0.99], ["O", 0.2414, 0.5507, 0.9867]]}, "structure_after_r2scan": {"lattice_angstrom": [[10.804, -0.065, 0.062], [-0.065, 11.028, 0.135], [0.062, 0.135, 10.873]], "sites_fractional": [["Zr", 0.3654, 0.398, 0.3487], ["O", 0.6443, 0.8542, 0.4734], ["O", 0.0852, 0.9015, 0.315], ["Zr", 0.7811, 0.2359, 0.7878], ["O", 0.4985, 0.5144, 0.9964], ["O", 0.8906, 0.0885, 0.7302], ["O", 0.7209, 0.351, 0.6324], ["Zr", 0.9557, 0.9861, 0.2232], ["O", 0.5064, 0.4839, 0.2459], ["O", 0.2933, 0.9745, 0.1221], ["O", 0.1351, 0.6927, 0.4196], ["O", 0.872, 0.7917, 0.5395], ["O", 0.9636, 0.6097, 0.0881], ["O", 0.3621, 0.9837, 0.8718], ["Zr", 0.3635, 0.0841, 0.5], ["Mg", 0.1967, 0.02, 0.9727], ["Zr", 0.2375, 0.6233, 0.5738], ["O", 0.3612, 0.745, 0.4759], ["Zr", 0.8081, 0.9672, 0.6002], ["Zr", 0.9626, 0.2959, 0.3012], ["O", 0.3169, 0.3038, 0.1885], ["Zr", 0.0739, 0.5771, 0.271], ["Zr", 0.2371, 0.8997, 0.734], ["O", 0.5471, 0.3196, 0.39], ["O", 0.0515, 0.5338, 0.6179], ["O", 0.0507, 0.3703, 0.9392], ["O", 0.7805, 0.079, 0.2009], ["Zr", 0.7507, 0.6953, 0.4319], ["O", 0.2084, 0.0331, 0.6012], ["O", 0.8462, 0.8304, 0.999], ["O", 0.7707, 0.0773, 0.4416], ["O", 0.597, 0.1934, 0.8739], ["Zr", 0.246, 0.1303, 0.2277], ["Zr", 0.6593, 0.9767, 0.3236], ["O", 0.9468, 0.3174, 0.716], ["Zr", 0.9456, 0.6764, 0.6946], ["O", 0.8235, 0.1135, 0.9443], ["O", 0.2603, 0.5152, 0.7428], ["Zr", 0.055, 0.1448, 0.6402], ["Mg", 0.09, 0.4328, 0.7725], ["O", 0.8213, 0.5673, 0.5755], ["Mg", 0.0421, 0.8447, 0.4828], ["Zr", 0.5275, 0.0454, 0.7697], ["Zr", 0.8008, 0.7057, 0.1499], ["Zr", 0.2629, 0.8081, 0.308], ["O", 0.4187, 0.778, 0.2062], ["Zr", 0.8999, 0.4356, 0.0265], ["O", 0.6784, 0.1139, 0.6615], ["O", 0.8704, 0.8546, 0.7679], ["Zr", 0.9422, 0.9761, 0.8927], ["Zr", 0.4397, 0.8966, 0.0451], ["Zr", 0.5046, 0.7789, 0.6073], ["Zr", 0.2161, 0.3536, 0.031], ["O", 0.9797, 0.2387, 0.4928], ["O", 0.7851, 0.3371, 0.3882], ["O", 0.3106, 0.9854, 0.3549], ["O", 0.2888, 0.2222, 0.4032], ["O", 0.6362, 0.8908, 0.7143], ["O", 0.5574, 0.9962, 0.1648], ["O", 0.0271, 0.984, 0.0596], ["O", 0.1916, 0.1748, 0.0517], ["O", 0.7824, 0.6342, 0.8004], ["O", 0.0585, 0.1431, 0.2657], ["O", 0.1828, 0.2795, 0.6857], ["O", 0.9807, 0.9974, 0.5447], ["O", 0.1509, 0.8375, 0.8984], ["O", 0.8401, 0.3154, 0.1561], ["Zr", 0.6678, 0.1104, 0.0517], ["O", 0.0623, 0.407, 0.1728], ["O", 0.5981, 0.9624, 0.9335], ["O", 0.5997, 0.6263, 0.5469], ["O", 0.6492, 0.6852, 0.2745], ["O", 0.595, 0.2691, 0.1075], ["O", 0.449, 0.1957, 0.6398], ["O", 0.3384, 0.7297, 0.7104], ["O", 0.3372, 0.4602, 0.5302], ["O", 0.5098, 0.4461, 0.7617], ["O", 0.5398, 0.0823, 0.4235], ["O", 0.3446, 0.3333, 0.8935], ["O", 0.7346, 0.5242, 0.1244], ["O", 0.1585, 0.7231, 0.1697], ["O", 0.1122, 0.7786, 0.6455], ["Zr", 0.6649, 0.3803, 0.234], ["Zr", 0.3942, 0.5876, 0.8611], ["O", 0.8886, 0.6374, 0.315], ["O", 0.1051, 0.0389, 0.811], ["O", 0.6369, 0.7396, 0.0396], ["O", 0.7731, 0.3834, 0.8969], ["Zr", 0.513, 0.6327, 0.1373], ["O", 0.3978, 0.7343, 0.9762], ["Zr", 0.9167, 0.4055, 0.5526], ["Zr", 0.6562, 0.22, 0.4982], ["Zr", 0.3498, 0.3483, 0.6946], ["Mg", 0.5308, 0.3488, 0.9414], ["O", 0.2571, 0.5304, 0.2944], ["O", 0.0229, 0.6072, 0.8473], ["O", 0.0171, 0.4432, 0.3965], ["O", 0.557, 0.6797, 0.776], ["Zr", 0.6636, 0.5329, 0.697], ["O", 0.8141, 0.8581, 0.2761], ["O", 0.4206, 0.9484, 0.6368], ["Zr", 0.7028, 0.7898, 0.8664], ["Zr", 0.1207, 0.6827, 0.9893], ["O", 0.2399, 0.5473, 0.9866]]}, "run_times": ["r²SCAN and HSE06 on the channel's crystal in our DFT code (4 atoms): 11 s on 16 vCPUs (Intel Xeon).", "melt, quench and vibrations of the glass with PET-MAD, 6 runs (104 atoms): 2,527 to 2,628 s each on 4 vCPUs (AMD EPYC).", "r²SCAN relaxation of the glass in our DFT code, 6 runs (104 atoms): 164 to 568 s each on 16 vCPUs (AMD EPYC).", "levels of the glass in our DFT code, once with HSE06 and twice with dielectric-dependent PBE0, 6 runs (104 atoms): 197 to 679 s each on 16 vCPUs (AMD EPYC, Intel Xeon).", "melt and quench of the insulator on the channel with PET-MAD, 10 runs (284 atoms): 580 to 3,036 s each on 16 vCPUs (AMD EPYC, Intel Xeon).", "r²SCAN relaxation of the stack in our DFT code, 10 runs (374 atoms): 377 to 968 s each on 16 vCPUs (Intel Xeon)."]}